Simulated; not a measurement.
{"material": "amorphous SiO₂/largely crystalline HfO₂ with an oxide layer of 75% Al and 25% La", "family": "dipole layers between amorphous silica and largely crystalline hafnia", "design": {"dopant": "Al", "codopant": "La", "share": 25}, "added_cations_1e14_per_cm2": {"Al": 5.44, "La": 1.81}, "method": "Learned potentials made this structure. NEP89 quenched the two films, and PET-MAD relaxed them, and then, with every mass set to 25 u, melted the middle of the stack at 5000 K, held it at 3200 K for 4.5 ps, cooled it to 1400 K in 9 ps and then to 100 K, and relaxed it. r²SCAN at 500 eV (PAW, Γ point, dipole correction) then relaxed it for up to 12 steps, towards 0.12 eV/Å. Atoms tagged 0 stayed where the potentials put them, and those tagged 2 moved as one body. The undoped stacks' and crystalline oxides' values were calculated beforehand in the DFT code, with the same PAW files. A threshold shift is the vacuum step of a blank, which is the same stack with a layer of HfO₂, less this stack's.", "check_against_measurements": "This method missed its check: for six elements, differences between mean shifts were 0.32 V off, where 0.25 was allowed and predicting no change gives 0.44. That supports a large change's direction, and not its size. The other quantities are unchecked. Measured with Al alone, in other stacks: +40 mV for each 10¹⁴/cm² (Suarez-Segovia et al., IEEE Electron Device Letters), and +0.12 V for 0.56 nm of its oxide (Zheng et al., IEEE Transactions on Electron Devices, 2022).", "limits": "There is no silicon channel, gate metal or fixed charge, and the layer was put at the interface by hand. The potentials have no explicit long-range electrostatics. PET-MAD's energies favour large dipoles more than r²SCAN's do, so it probably exaggerates differences between layers. The slab's free faces can set its gap. The melt's height is fixed by an assumed volume for each oxide, which the added thickness mostly repeats.", "note": "This is one small glass. Its step scatters from glass to glass by 0.6 to 1.2 V, depending on the layer, so only the mean of many is a prediction. A state's shares are as the DFT code divides it among the atoms, and another division would give other shares.", "zero_of_the_shifts": "The blank only adds HfO₂ to HfO₂, which should shift nothing, yet its vacuum step lies 0.26 ± 0.05 V from that of the stack with no layer, for an unknown cause. So the zero of these shifts is unsure by about that much, and those from the blank were mostly more negative than the measured ones. This layer's mean shift is negative from the blank and positive from the stack with no layer, so the calculation doesn't show which way it moves a threshold.", "threshold_shift_of_all_cells_V": {"mean": -0.22, "standard_error": 0.081, "cells": 126, "mean_from_the_stack_with_no_layer": 0.052}, "r2SCAN": {"vacuum_step_hafnia_less_silica_eV": -1.757, "slab_gap_eV": 4.138, "highest_filled_state_shares": {"Si": 0.0, "O": 0.95, "Hf": 0.04, "Al": 0.0, "La": 0.01}, "lowest_empty_state_shares": {"Si": 0.0, "O": 0.4, "Hf": 0.58, "Al": 0.0, "La": 0.01}, "threshold_shift_V": -0.038, "largest_force_left_eV_per_angstrom": 0.067, "dopants": {"Al": {"effective_coordination_number": 4.11, "oxygen_bond_angstrom": 1.8, "share_of_its_oxygens_on_Si": 0.45, "share_of_its_oxygens_on_Hf": 0.4}, "La": {"effective_coordination_number": 6.17, "oxygen_bond_angstrom": 2.455, "share_of_its_oxygens_on_Si": 0.23, "share_of_its_oxygens_on_Hf": 0.69}}, "Si_O_Si_bridges": 41, "oxygens_on_one_Si": 14, "O_O_bonds": 0}, "structure_from_the_learned_potentials": {"cell_angstrom": [10.5, 10.5, 29.0], "elements": "Si O O Si O O Si O O O O O O O O O O O Si Si O Si O O O O Si Si O O Si O O Si Si O Si O Si Si O O O O Si Si O O O O O O O Si Si O O O Si Si Si O O Si O O O Si O O O Si O O O O Hf O O O O Hf O O O O Hf O O O O O O Hf O Hf O O Hf O O O O Hf Hf Hf Hf Hf O Hf Hf Hf Hf O Hf Hf Hf O Hf O O O O Hf O Hf O O O O O O O O O O Hf O O Hf O Hf O O Al O O O Al Al O Al Al O O Al O O O O O La La O", "tags": "00100110100011011001000010011011101100100111100001101101110010010111010111121121111211222212122221221222112121112122112211122111221212221122211211111111111111111111", "positions_angstrom": [[9.808, 4.388, 6.233], [6.827, 3.411, 8.027], [8.612, 5.336, 12.039], [0.954, 9.727, 6.68], [6.502, 7.398, 5.684], [3.513, 9.549, 11.807], [2.98, 4.528, 9.494], [2.878, 5.903, 8.589], [8.573, 7.325, 10.077], [0.759, 0.532, 5.695], [5.803, 4.938, 6.236], [9.678, 7.114, 7.688], [10.118, 7.982, 14.821], [2.372, 1.661, 12.516], [9.866, 4.404, 7.848], [3.091, 8.438, 9.449], [5.524, 1.882, 12.633], [4.779, 7.23, 7.522], [6.358, 0.833, 6.668], [5.904, 2.098, 14.242], [8.28, 4.0, 5.839], [10.03, 7.358, 6.125], [0.396, 3.266, 5.74], [7.738, 0.859, 7.567], [6.044, 4.008, 10.784], [0.888, 8.255, 5.999], [6.811, 3.658, 6.43], [9.462, 6.393, 11.149], [1.312, 10.234, 10.876], [4.859, 0.7, 7.384], [0.015, 4.272, 9.303], [1.952, 8.07, 13.57], [6.759, 0.899, 14.875], [3.263, 0.778, 7.819], [5.76, 3.267, 9.222], [4.974, 6.689, 10.027], [3.914, 7.117, 8.865], [10.159, 9.804, 7.702], [6.357, 2.411, 11.396], [6.037, 6.415, 6.88], [4.265, 3.652, 8.846], [2.346, 4.698, 16.775], [6.0, 1.803, 9.933], [1.561, 3.757, 9.29], [3.21, 9.079, 13.322], [0.844, 1.93, 6.545], [7.196, 6.24, 8.038], [6.655, 10.052, 5.687], [10.175, 5.834, 5.558], [10.416, 1.804, 11.785], [0.01, 5.633, 10.169], [2.39, 1.992, 7.108], [0.562, 0.01, 13.501], [1.073, 0.753, 12.173], [7.415, 8.677, 6.082], [7.921, 2.26, 11.764], [8.438, 5.666, 15.126], [3.286, 0.584, 9.444], [9.21, 0.554, 8.214], [8.287, 7.394, 8.456], [9.208, 1.951, 10.788], [6.299, 2.237, 5.824], [8.869, 8.301, 5.437], [2.803, 9.788, 10.342], [10.222, 1.77, 7.745], [9.431, 3.292, 9.972], [6.798, 3.449, 14.259], [5.253, 6.977, 14.202], [7.6, 8.695, 7.724], [9.003, 0.664, 9.819], [2.43, 9.941, 7.348], [0.581, 7.167, 13.726], [6.218, 5.432, 19.966], [7.511, 1.538, 17.519], [4.652, 6.054, 18.124], [6.291, 8.965, 23.552], [9.036, 3.017, 17.015], [4.29, 2.915, 17.76], [2.793, 8.967, 23.553], [6.908, 7.895, 19.332], [5.278, 10.167, 16.927], [8.529, 9.058, 18.865], [0.452, 9.554, 18.08], [4.538, 6.562, 21.549], [1.521, 6.702, 18.33], [3.462, 8.289, 19.266], [4.536, 2.564, 23.125], [9.79, 6.526, 23.51], [1.04, 9.286, 21.74], [2.79, 3.713, 23.563], [9.75, 3.348, 14.954], [6.287, 1.271, 23.496], [4.293, 6.26, 15.289], [2.79, 10.402, 22.02], [1.032, 1.316, 21.54], [6.292, 10.402, 22.023], [4.536, 1.311, 21.54], [8.669, 7.103, 17.669], [9.791, 10.406, 22.026], [9.791, 8.969, 23.558], [8.14, 9.464, 16.776], [4.541, 9.284, 21.734], [8.04, 1.315, 21.544], [4.542, 7.818, 23.13], [0.576, 1.088, 18.848], [7.704, 1.83, 19.552], [1.037, 2.564, 23.13], [8.349, 7.508, 15.75], [6.285, 3.713, 23.553], [1.082, 4.734, 18.769], [3.163, 6.59, 16.854], [8.463, 4.34, 13.784], [8.043, 7.818, 23.131], [9.434, 0.172, 19.834], [6.288, 5.153, 22.029], [2.788, 5.153, 22.036], [5.059, 7.299, 19.659], [6.59, 7.559, 14.922], [1.04, 7.82, 23.135], [9.788, 1.274, 23.501], [5.949, 2.706, 19.787], [2.258, 10.473, 19.815], [9.912, 5.176, 19.884], [9.79, 5.156, 22.036], [8.043, 6.564, 21.548], [8.175, 5.92, 19.198], [9.574, 2.581, 19.04], [6.639, 0.038, 19.766], [8.041, 4.038, 21.743], [8.044, 9.287, 21.738], [1.733, 2.754, 18.481], [2.79, 6.525, 23.506], [9.824, 7.97, 19.843], [2.786, 1.271, 23.491], [1.039, 4.04, 21.748], [6.293, 6.522, 23.501], [1.306, 8.412, 19.448], [2.777, 0.808, 16.952], [4.535, 4.035, 21.738], [8.038, 2.567, 23.13], [9.787, 3.715, 23.562], [4.723, 4.178, 19.184], [10.311, 1.365, 16.963], [1.036, 6.567, 21.552], [6.899, 0.219, 16.462], [3.387, 4.771, 11.029], [10.457, 4.454, 17.088], [3.128, 10.386, 14.431], [4.94, 5.545, 11.325], [2.926, 1.79, 14.129], [7.832, 4.309, 18.096], [2.736, 2.706, 16.912], [0.854, 4.267, 15.474], [4.552, 8.395, 13.819], [10.34, 7.21, 12.268], [3.72, 10.012, 16.146], [4.432, 2.249, 14.874], [2.925, 4.814, 19.886], [2.813, 8.528, 16.395], [0.862, 5.693, 14.369], [5.458, 6.053, 12.892], [4.41, 0.735, 18.968], [0.635, 10.101, 15.675], [1.896, 2.736, 15.269]]}, "structure_after_r2SCAN": {"cell_angstrom": [10.5, 10.5, 29.0], "elements": "Si O O Si O O Si O O O O O O O O O O O Si Si O Si O O O O Si Si O O Si O O Si Si O Si O Si Si O O O O Si Si O O O O O O O Si Si O O O Si Si Si O O Si O O O Si O O O Si O O O O Hf O O O O Hf O O O O Hf O O O O O O Hf O Hf O O Hf O O O O Hf Hf Hf Hf Hf O Hf Hf Hf Hf O Hf Hf Hf O Hf O O O O Hf O Hf O O O O O O O O O O Hf O O Hf O Hf O O Al O O O Al Al O Al Al O O Al O O O O O La La O", "tags": "00100110100011011001000010011011101100100111100001101101110010010111010111121121111211222212122221221222112121112122112211122111221212221122211211111111111111111111", "positions_angstrom": [[9.808, 4.388, 6.233], [6.827, 3.411, 8.027], [8.622, 5.273, 11.916], [0.954, 9.727, 6.68], [6.502, 7.398, 5.684], [3.508, 9.496, 11.682], [2.98, 4.525, 9.482], [2.878, 5.903, 8.589], [8.574, 7.328, 10.064], [0.759, 0.532, 5.695], [5.803, 4.938, 6.236], [9.678, 7.114, 7.688], [10.212, 7.802, 14.692], [2.424, 1.552, 12.343], [9.866, 4.404, 7.848], [3.076, 8.433, 9.36], [5.526, 1.842, 12.551], [4.779, 7.23, 7.522], [6.358, 0.833, 6.668], [5.948, 1.946, 14.161], [8.28, 4.0, 5.839], [10.03, 7.358, 6.125], [0.396, 3.266, 5.74], [7.738, 0.859, 7.567], [6.057, 3.97, 10.736], [0.888, 8.255, 5.999], [6.811, 3.658, 6.43], [9.472, 6.358, 11.075], [1.288, 10.204, 10.696], [4.859, 0.7, 7.384], [0.042, 4.249, 9.28], [2.029, 7.915, 13.399], [6.782, 0.664, 14.639], [3.263, 0.778, 7.819], [5.751, 3.239, 9.195], [4.961, 6.693, 10.036], [3.914, 7.117, 8.865], [10.159, 9.804, 7.702], [6.374, 2.381, 11.339], [6.037, 6.415, 6.88], [4.265, 3.652, 8.846], [2.457, 4.515, 16.578], [6.019, 1.77, 9.883], [1.581, 3.726, 9.266], [3.274, 8.93, 13.164], [0.844, 1.93, 6.545], [7.196, 6.24, 8.038], [6.655, 10.052, 5.687], [10.175, 5.834, 5.558], [10.428, 1.746, 11.771], [0.04, 5.626, 10.104], [2.39, 1.992, 7.108], [0.645, -0.158, 13.309], [1.102, 0.672, 12.032], [7.415, 8.677, 6.082], [7.938, 2.282, 11.745], [8.497, 5.511, 14.916], [3.324, 0.596, 9.43], [9.21, 0.554, 8.214], [8.287, 7.394, 8.456], [9.229, 1.929, 10.774], [6.299, 2.237, 5.824], [8.869, 8.301, 5.437], [2.797, 9.77, 10.245], [10.222, 1.77, 7.745], [9.475, 3.265, 9.967], [6.882, 3.257, 14.294], [5.307, 6.834, 14.082], [7.6, 8.695, 7.724], [8.986, 0.647, 9.817], [2.43, 9.941, 7.348], [0.663, 7.021, 13.577], [6.315, 5.236, 19.684], [7.601, 1.35, 17.25], [4.797, 5.829, 17.828], [6.384, 8.742, 23.248], [9.129, 2.819, 16.727], [4.396, 2.696, 17.508], [2.886, 8.745, 23.25], [6.982, 7.699, 19.058], [5.35, 9.972, 16.706], [8.601, 8.887, 18.631], [0.519, 9.342, 17.853], [4.631, 6.34, 21.245], [1.502, 6.485, 18.068], [3.516, 7.957, 18.857], [4.629, 2.342, 22.822], [9.882, 6.303, 23.207], [1.133, 9.064, 21.436], [2.883, 3.49, 23.259], [9.825, 3.203, 14.687], [6.38, 1.049, 23.192], [4.276, 6.14, 15.103], [2.883, 10.179, 21.716], [1.125, 1.094, 21.237], [6.385, 10.18, 21.72], [4.629, 1.089, 21.236], [8.767, 6.917, 17.439], [9.884, 10.184, 21.722], [9.884, 8.747, 23.254], [8.229, 9.292, 16.545], [4.634, 9.062, 21.431], [8.133, 1.093, 21.24], [4.634, 7.596, 22.826], [0.694, 0.886, 18.578], [7.825, 1.68, 19.273], [1.13, 2.342, 22.827], [8.416, 7.341, 15.556], [6.378, 3.49, 23.249], [1.156, 4.502, 18.521], [3.212, 6.452, 16.719], [8.476, 4.172, 13.592], [8.136, 7.596, 22.827], [9.54, -0.009, 19.565], [6.381, 4.93, 21.726], [2.882, 4.931, 21.732], [5.153, 7.08, 19.365], [6.603, 7.422, 14.854], [1.134, 7.598, 22.832], [9.881, 1.051, 23.197], [6.057, 2.521, 19.524], [2.405, 10.212, 19.561], [9.987, 4.974, 19.615], [9.883, 4.933, 21.733], [8.136, 6.342, 21.244], [8.264, 5.727, 18.943], [9.707, 2.391, 18.775], [6.771, -0.157, 19.47], [8.134, 3.816, 21.439], [8.137, 9.065, 21.434], [1.849, 2.548, 18.252], [2.883, 6.303, 23.203], [9.882, 7.782, 19.619], [2.879, 1.048, 23.187], [1.132, 3.817, 21.444], [6.386, 6.3, 23.197], [1.359, 8.177, 19.197], [2.825, 0.627, 16.758], [4.628, 3.813, 21.434], [8.131, 2.344, 22.826], [9.88, 3.493, 23.259], [4.828, 3.987, 18.885], [10.405, 1.182, 16.708], [1.129, 6.344, 21.249], [6.972, 0.013, 16.23], [3.398, 4.757, 11.014], [10.556, 4.241, 16.831], [3.218, 10.235, 14.251], [4.973, 5.49, 11.277], [3.001, 1.622, 13.947], [7.94, 4.079, 17.873], [2.837, 2.538, 16.668], [0.943, 4.099, 15.228], [4.636, 8.22, 13.554], [10.365, 7.161, 12.17], [3.777, 9.841, 15.958], [4.47, 2.066, 14.789], [3.028, 4.636, 19.59], [2.852, 8.372, 16.158], [0.96, 5.535, 14.154], [5.611, 5.863, 12.827], [4.532, 0.576, 18.715], [0.721, 9.883, 15.474], [1.96, 2.571, 15.052]]}, "run_times": ["melt and quench of 2 cells with the learned potential PET-MAD, 64 runs (164 atoms): 3,128 to 5,920 s each on 4 vCPUs (AMD EPYC).", "r²SCAN relaxation, 128 runs (164 atoms): 128 to 1,549 s each on 16 vCPUs (AMD EPYC, Intel Xeon).", "HSE06 single point, 4 runs (164 atoms): 584 to 747 s each on 16 vCPUs (Intel Xeon)."]}